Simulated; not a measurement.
{"formula": "V6InGe", "space_group": "Pm-3", "property": "electric field gradients and quadrupole couplings", "method": {"name": "r²SCAN", "program": "dft", "known_error": "In our tests on 74 crystals, none a known magnet or with a U, 83 quadrupole couplings lay typically 10% from the measured ones, but small ones can be far off, and in four salts with nearly degenerate d orbitals Fe's Mössbauer splittings were mostly 1.6 to 3 times too large."}, "notes": ["The gradients are for atoms at rest. Vzz is the tensor's principal value of largest size. A coupling is the size of eQVzz/h, for the isotope's tabulated quadrupole moment Q (Stone, IAEA, INDC(NDS)-0833, 2021).", "Spin–orbit coupling is left out, which can move the gradients at and beside In. In our tests it moved some heavy elements' by next to nothing, and Bi's in Bi₂Se₃ by over half.", "The gradients are those of the magnetic state, whose order, uneven filling of the orbitals or slight distortion can give a site a gradient or an asymmetry that the structure's symmetry forbids. Where it makes a site's atoms differ, the largest is given. An NQR line leaves out the hyperfine field of that order, which would split it.", "The remaining notes are on the crystal's structure and ground state.", "r²SCAN can give a metal moments that are too large, or that the real one lacks, and can choose the wrong order."], "caution": "Some of these results are doubtful; see the notes after them.", "values": {"sites": {"V": {"Vzz_1e21_V_per_m2": -1.7, "asymmetry": 0.73, "Vzz_axis": "at 43° to its shortest bond (to V)", "isotope": "51V", "quadrupole_coupling_size_MHz": 2.14, "highest_NQR_line_MHz": 0.432}, "In": {"Vzz_1e21_V_per_m2": 1.21, "asymmetry": 0.0, "isotope": "115In", "quadrupole_coupling_size_MHz": 22.6, "highest_NQR_line_MHz": 3.77}, "Ge": {"Vzz_1e21_V_per_m2": 1.55, "asymmetry": 0.0, "isotope": "73Ge", "quadrupole_coupling_size_MHz": 7.33, "highest_NQR_line_MHz": 1.22}}}, "structure": {"cell": {"a": 4.916}, "sites": [["V", "6f", 0.258, 0, 0.5], ["In", "1a", 0, 0, 0], ["Ge", "1b", 0.5, 0.5, 0.5]], "relaxed_in": "r²SCAN", "starting_structure": "a guess, made by putting other elements into another crystal's structure, and relaxing or resizing it with learned potentials"}, "ground_state": {"method": "r²SCAN", "program": "dft", "energy_above_hull_meV_per_atom": 67, "magnetic_order": "antiferromagnetic"}, "notes_on_the_results": {"notes": ["By Löwdin's projections, V's d orbitals hold 3.97 electrons, and dxy + dx²−y² − (dxz + dyz)/2 − dz² is −0.17, with z along the axis of Vzz. These counts move charge from anions to cations, so they compare only between sites with like neighbours, and to about 0.03 electron. A positive imbalance makes Vzz more positive, but uneven p orbitals, which aren't counted, often outweigh it.", "At In and Ge, a coarser mesh of k-points may change the gradient by up to a quarter, or by 0.04 × 10²¹ V/m² where it is small.", "The remaining notes are on the crystal's structure and ground state.", "In its magnetic order, a distortion strains the crystal by up to 0.5% and shifts atoms by up to 0.05 Å, which is averaged out in the structure that is given."]}, "run_times": {"this_property": ["r²SCAN single point with electric field gradients, 2 runs (8 atoms, spin-polarised): 50 s (1,458 k-points) and 4.2 min (3,456 k-points) on 16 vCPUs.", "r²SCAN single point (8 atoms, 686 k-points, spin-polarised): 41 s on 16 vCPUs (AMD EPYC).", "Together these used 92 vCPU-minutes."]}}